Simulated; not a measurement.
{"title": "GeH₄(g) → GeH₃* + H*, at the two atoms of one dimer (bare Ge and bare Ge) on Si(001)-2×1", "sort": "dissociative adsorption", "process": "epitaxy on Si from the vapour, or its doping, pretreatment or contamination", "equation": "GeH₄(g) → GeH₃* + H*", "surface": "Si(001)-2×1: rows of dimers, eight to a cell. It is clean. The site is the two atoms of one dimer (Ge and Ge), which are bare. In the equation, * marks a group on the surface.", "molecules": ["germane"], "series": [{"series": "dissociative adsorption, as the site's atoms change (reaction: GeH₄(g) → GeH₃* + H*; crystal: Si; face: (001)-2×1; cover of the other sites: none; site: the two atoms of one dimer)", "what_changes": "the site's atoms", "here": "at the two atoms of one dimer (bare Ge and bare Ge)"}, {"series": "dissociative adsorption, as the reaction changes (crystal: Si; face: (001)-2×1; cover of the other sites: none; at the two atoms of one dimer (bare Ge and bare Ge))", "what_changes": "the reaction", "here": "GeH₄(g) → GeH₃* + H*"}, {"series": "dissociative adsorption, as the crystal changes (reaction: GeH₄(g) → GeH₃* + H*; face: (001)-2×1; cover of the other sites: none; strain: that of growth on Si; at the two atoms of one dimer (bare Ge and bare Ge))", "what_changes": "the crystal", "here": "Si"}, {"series": "dissociative adsorption, as the cover of the other sites changes (reaction: GeH₄(g) → GeH₃* + H*; crystal: Si; face: (001)-2×1; at the two atoms of one dimer (bare Ge and bare Ge))", "what_changes": "the cover of the other sites", "here": "none"}, {"series": "dissociative adsorption, as the site changes (reaction: GeH₄(g) → GeH₃* + H*; crystal: Si; face: (001)-2×1; cover of the other sites: none; site's atoms: Ge and Ge)", "what_changes": "the site", "here": "at the two atoms of one dimer (bare Ge and bare Ge)"}], "method": {"slab": "The slab has 7 atomic layers, and was built at the bulk's r²SCAN+rVV10 lattice constants. Its lowest two layers are held, as is the underside's ending of H. The top's reconstruction and cover were chosen, and weren't tested against others. For this record DFT relaxed all but the 64 held atoms of the slab's 144 (Ge₂Si₁₁₀H₃₂), in a periodic cell of 15.37 by 15.37 Å at 90° (2.36 nm²) that is 25 Å high.", "dft": "Plane-wave PAW DFT in our DFT code, with a cutoff of 510 eV (around which the plane waves fade out), the single k-point (0.25, 0.25), Gaussian smearing of 0.02 eV and a dipole correction. Each gas is one molecule in a box, at the same cutoff. Structures were converged on r²SCAN+rVV10's own forces, to 0.03 eV/Å unless a doubt says otherwise, by our optimiser, in which a learned potential only chooses the next point. Each energy is then a single point with a search for lower electronic states, magnetic ones included. The values in HSE06-D3(BJ), rev-vdW-DF2 and RPBE are such single points on r²SCAN+rVV10's structures, and not those methods' own minima or saddles. RPBE has no dispersion term, so can put a state that dispersion binds, as it does a large adsorbed molecule, far too high.", "search": "Paths were searched with the potential PET-MAD (PET-MAD-S 1.6, learned from r²SCAN without spin), with D3(BJ) added. From 2 choices of reacting atoms it relaxed 200 poses with the bonds half made, tried to climb from 16 of them to saddles, and drove the bonds from 36 other starts, and found 14 paths, repeats included. Some of those tries were on this slab with its other bare atoms of group IV capped by H, since the potential can let them catch the fragments. A saddle from there was only a first guess on the bare slab. 2 of the lowest paths were then tried in DFT. The record gives one that runs downhill from the gas if there is one, and otherwise the lowest, preferring those without side reactions. Each saddle has a negative curvature in DFT, and was followed down on both sides. A lower path, or another reaction altogether, may exist. Any barrier between the gas and the path's start wasn't searched for in DFT.", "zero_point_terms": "They are harmonic, from the vibrations of 11 atoms at and around the reacting bonds, with all the others held. Each is for r²SCAN+rVV10's own states, and needn't suit a method whose value is between others.", "warnings": "The optimiser's points go through the program's interface for dynamics, which can warn of a trajectory's energy whenever the search jumps to an unrelated structure. A real change of electronic state at a given structure shows against its single point, and is then listed as a doubt."}, "known_errors": ["This sort of step missed our check against measurements. Against 3 measured activation energies of hydrides' and HCl's sticking on Si(001) and Ge(001), with zero-point terms added and the lowest of our mechanisms for each, r²SCAN+rVV10 was off by 0.33 eV on average (98% of their mean size), and too low in each. On the same structures the error was 0.26 eV (77%) in HSE06-D3(BJ), 0.21 eV (62%) in rev-vdW-DF2, 0.19 eV (57%) in RPBE. An apparent activation energy of sticking is only a rough measure of the saddle's energy from the gas.", "In 94 random steps of this kind, a second search with two to four times the tries found a path more than 0.1 eV lower, or one with no barrier, in 6, where barriers averaged 1.0 eV. Six slower ones hadn't ended, and neither search can find a mechanism that wasn't among its routes.", "On our structures, mostly of non-metals, VASP's single points repeated 133 of r²SCAN+rVV10's barriers to 0.008 eV on average (1% of their mean size), and 159 reaction energies to 0.012 eV (1%). A finer k-mesh moved such values by under 0.01 eV on average (under 1%), and by 0.17 eV at most.", "Energies are electronic ones, extrapolated to no smearing, with no zero-point, thermal or entropy terms and no spin–orbit coupling. They hold for this slab and coverage, and the slab's size wasn't varied for this case."], "reacting_bonds": {"site_and_mechanism": "GeH₃ goes to a surface Ge atom and H to the other", "bonds_to_form": ["Ge145–Ge12", "H146–Ge11"], "bonds_to_break": ["Ge145–H146"]}, "outcome": "One saddle was found on the path.", "values": [{"quantity": "barrier", "definition": "The energy of the saddle less that of the adsorbed complex. The path itself starts 0.03 eV above the latter, and no barrier between those two was calculated.", "eV": {"r²SCAN+rVV10": 0.6, "HSE06-D3(BJ)": 0.7, "rev-vdW-DF2": 0.66, "RPBE": 0.55}, "agreement": "The slab's 3 methods with dispersion span 0.10 eV, or 17% of r²SCAN+rVV10's value.", "zero_point_term_to_add_eV": {"r²SCAN+rVV10": -0.05}}, {"quantity": "saddle's energy from the gas", "definition": "The energy of the saddle less that of the reactants apart. It's negative where the saddle lies below the gas's level.", "eV": {"r²SCAN+rVV10": 0.15, "HSE06-D3(BJ)": 0.14, "rev-vdW-DF2": 0.27, "RPBE": 0.66}, "agreement": "The slab's 3 methods with dispersion agree on the sign, and span 0.13 eV, or 87% of r²SCAN+rVV10's value. RPBE, without dispersion, has the same sign as r²SCAN+rVV10.", "zero_point_term_to_add_eV": {"r²SCAN+rVV10": -0.02}}, {"quantity": "reverse barrier", "definition": "The energy of the saddle less that of the path's end.", "eV": {"r²SCAN+rVV10": 1.93, "HSE06-D3(BJ)": 1.98, "rev-vdW-DF2": 1.73, "RPBE": 1.73}, "agreement": "The slab's 3 methods with dispersion span 0.25 eV, or 13% of r²SCAN+rVV10's value.", "zero_point_term_to_add_eV": {"r²SCAN+rVV10": -0.06}}, {"quantity": "largest rise", "definition": "Each method's own largest rise from one state to a later one, between the reactants and the products, among the states that it calculated. In r²SCAN+rVV10 it's from the adsorbed complex to the saddle.", "eV": {"r²SCAN+rVV10": 0.6, "HSE06-D3(BJ)": 0.7, "rev-vdW-DF2": 0.66, "RPBE": 0.66}, "agreement": "The slab's 3 methods with dispersion span 0.10 eV, or 17% of r²SCAN+rVV10's value.", "zero_point_term_to_add_eV": {"r²SCAN+rVV10": -0.05}}, {"quantity": "adsorption energy", "definition": "The energy of the adsorbed complex less that of the reactants apart. It's negative where the gas binds, before it reacts. Only places near the reacting sites were searched.", "eV": {"r²SCAN+rVV10": -0.45, "HSE06-D3(BJ)": -0.56, "rev-vdW-DF2": -0.39, "RPBE": 0.11}, "agreement": "The slab's 3 methods with dispersion agree on the sign, and span 0.17 eV, or 38% of r²SCAN+rVV10's value. RPBE, without dispersion, has the opposite sign to r²SCAN+rVV10.", "zero_point_term_to_add_eV": {"r²SCAN+rVV10": 0.03}}, {"quantity": "reaction energy", "definition": "The energy of the path's end less that of the reactants apart. It's negative where the step releases energy. The product is the minimum in which this path ends, and may not be the lowest.", "eV": {"r²SCAN+rVV10": -1.77, "HSE06-D3(BJ)": -1.85, "rev-vdW-DF2": -1.46, "RPBE": -1.07}, "agreement": "The slab's 3 methods with dispersion agree on the sign, and span 0.39 eV, or 22% of r²SCAN+rVV10's value. RPBE, without dispersion, has the same sign as r²SCAN+rVV10.", "zero_point_term_to_add_eV": {"r²SCAN+rVV10": 0.04}}], "rate_constants": {"about": "log₁₀ of rates in s⁻¹ over one saddle at one site, by harmonic transition-state theory. Each takes its method's energies, and r²SCAN+rVV10's quantum vibrations of the atoms that the zero-point terms cover, with those under 50 cm⁻¹ raised to that. The spread is that of the methods with dispersion. It isn't the whole error, since tunnelling, other paths, anharmonic motion and the other atoms' entropy are left out. None is given where a barrier is too low for the theory, or from a molecule that the method binds by under 3kT. They haven't been checked against measurements, and aren't rates of growth or etching.", "tables": [{"of": "From the gas over the saddle. It's for a free site and an ideal gas at 1 Torr, and holds while adsorbed molecules mostly desorb again. None is given where they would mostly fill the site.", "rates": [{"celsius": 400, "log10_per_second": {"r²SCAN+rVV10": 1.6, "HSE06-D3(BJ)": 1.7, "rev-vdW-DF2": 0.7, "RPBE": -2.2}, "spread_in_decades": 1.0}, {"celsius": 600, "log10_per_second": {"r²SCAN+rVV10": 2.0, "HSE06-D3(BJ)": 2.1, "rev-vdW-DF2": 1.3, "RPBE": -0.9}, "spread_in_decades": 0.8}, {"celsius": 800, "log10_per_second": {"r²SCAN+rVV10": 2.3, "HSE06-D3(BJ)": 2.4, "rev-vdW-DF2": 1.7, "RPBE": -0.1}, "spread_in_decades": 0.7}, {"celsius": 1000, "log10_per_second": {"r²SCAN+rVV10": 2.5, "HSE06-D3(BJ)": 2.6, "rev-vdW-DF2": 2.1, "RPBE": 0.5}, "spread_in_decades": 0.5}]}, {"of": "From the adsorbed complex over the saddle. The molecule can desorb instead, so this doesn't rank gases by how readily they react.", "rates": [{"celsius": 400, "log10_per_second": {"r²SCAN+rVV10": 8.1, "HSE06-D3(BJ)": 7.4, "rev-vdW-DF2": 7.7, "RPBE": null}, "spread_in_decades": 0.7}, {"celsius": 600, "log10_per_second": {"r²SCAN+rVV10": 9.1, "HSE06-D3(BJ)": 8.6, "rev-vdW-DF2": 8.8, "RPBE": null}, "spread_in_decades": 0.5}, {"celsius": 800, "log10_per_second": {"r²SCAN+rVV10": 9.7, "HSE06-D3(BJ)": 9.3, "rev-vdW-DF2": 9.5, "RPBE": null}, "spread_in_decades": 0.4}, {"celsius": 1000, "log10_per_second": {"r²SCAN+rVV10": 10.2, "HSE06-D3(BJ)": 9.8, "rev-vdW-DF2": 9.9, "RPBE": null}, "spread_in_decades": 0.4}]}, {"of": "Backwards from the path's end over the saddle.", "rates": [{"celsius": 400, "log10_per_second": {"r²SCAN+rVV10": -1.1, "HSE06-D3(BJ)": -1.5, "rev-vdW-DF2": 0.4, "RPBE": 0.4}, "spread_in_decades": 1.9}, {"celsius": 600, "log10_per_second": {"r²SCAN+rVV10": 2.2, "HSE06-D3(BJ)": 1.8, "rev-vdW-DF2": 3.3, "RPBE": 3.3}, "spread_in_decades": 1.5}, {"celsius": 800, "log10_per_second": {"r²SCAN+rVV10": 4.2, "HSE06-D3(BJ)": 3.9, "rev-vdW-DF2": 5.1, "RPBE": 5.1}, "spread_in_decades": 1.2}, {"celsius": 1000, "log10_per_second": {"r²SCAN+rVV10": 5.6, "HSE06-D3(BJ)": 5.4, "rev-vdW-DF2": 6.4, "RPBE": 6.4}, "spread_in_decades": 1.0}]}]}, "notes": ["HSE06-D3(BJ)'s values are less sure, since the program warned of the surface before the step, the saddle, the path's end and the adsorbed complex (dispersion reference change)."], "states": {"about": "All of these are r²SCAN+rVV10's, unless a key names another method. An atom's number is its place in the cell, and a bonded neighbour is any atom within about 1.3 times the sum of the covalent radii, which at a saddle can be a mere contact. Energies count from the surface before the step, with any arriving gas far away. An imaginary wavenumber is from DFT's curvature along a direction that the optimiser's model gave, so its size is a lower limit. Stiff vibrations are the harmonic ones above 1300 cm⁻¹, of the atoms around the reacting bonds alone. Bader's charges are left out where their basins were doubtful, and on a slab with covalent bonds between like atoms, where their signs can mislead. Löwdin's are on another scale, and are too positive by the electrons that their orbitals miss, as their mean shows. A slab's gap and edges are those of the whole thin slab at its k-points, surface states and underside included, so they aren't the material's own. Those points omit Γ, so they can overstate even the slab's gap, and serve only to compare states. Where a molecule has no bound empty level, its LUMO is a state of its box. The dipole is the whole cell's, and is positive where its positive end is on top.", "in_order": [{"state": "the surface before the step", "is": "a minimum", "bonded_neighbours_Å": {"Ge11": "Si23 2.38, Si27 2.38, Ge12 2.52", "Ge12": "Si28 2.47, Si24 2.47, Ge11 2.52"}, "loewdin_charges_e": {"Ge11": 0.19, "Ge12": -0.13, "mean of all atoms": 0.04}, "gap_eV": {"r²SCAN+rVV10": 0.61, "HSE06-D3(BJ)": 0.98}, "band_edges_from_the_vacuum_eV": {"r²SCAN+rVV10": {"highest_filled": -5.32, "lowest_empty": -4.72}, "HSE06-D3(BJ)": {"highest_filled": -5.48, "lowest_empty": -4.5}}, "dipole_e_Å": -0.29}, {"state": "the arriving gas", "is": "a molecule of GeH₄", "lengths_Å": {"Ge145–H146": 1.52}, "stiff_vibrations_per_cm": [2165, 2175, 2176, 2176], "bonded_neighbours_Å": {"Ge145": "H146 1.52, H149 1.52, H148 1.52, H147 1.52", "H146": "Ge145 1.52"}, "loewdin_charges_e": {"Ge145": 0.39, "H146": -0.04, "mean of all atoms": 0.04}, "homo_lumo_gap_eV": {"r²SCAN+rVV10": 8.5, "HSE06-D3(BJ)": 8.66}}, {"state": "the adsorbed complex", "is": "a minimum off the path, the lowest that was found with the gas whole, which may lie at another site", "energy_eV": -0.45, "lengths_Å": {"Ge145–H146": 1.59, "H146–Ge11": 1.89, "Ge145–Ge11": 3.19}, "stiff_vibrations_per_cm": [1758, 2169, 2199, 2211], "bonded_neighbours_Å": {"Ge11": "H146 1.89, Si23 2.40, Si27 2.40, Ge12 2.55", "Ge145": "H149 1.51, H147 1.51, H148 1.52, H146 1.59", "H146": "Ge145 1.59, Ge11 1.89"}, "loewdin_charges_e": {"Ge11": 0.15, "Ge145": 0.49, "H146": -0.05, "mean of all atoms": 0.04}, "gap_eV": {"r²SCAN+rVV10": 0.62, "HSE06-D3(BJ)": 1.0}, "dipole_e_Å": 0.02}, {"state": "the path's start", "is": "a minimum", "energy_eV": -0.42, "lengths_Å": {"Ge145–Ge12": 3.93, "H146–Ge11": 1.91, "Ge145–H146": 1.59}}, {"state": "the saddle", "is": "a saddle", "energy_eV": 0.15, "lengths_Å": {"Ge145–Ge12": 2.9, "H146–Ge11": 1.66, "Ge145–H146": 1.87}, "angles_deg": {"H146–Ge145–Ge12": 74, "Ge145–H146–Ge11": 126}, "imaginary_wavenumber_per_cm": 296, "stiff_vibrations_per_cm": [1565, 2081, 2130, 2171], "bonded_neighbours_Å": {"Ge11": "H146 1.66, Si27 2.39, Si23 2.39, Ge12 2.51", "Ge12": "Si28 2.43, Si24 2.43, Ge11 2.51, Ge145 2.90", "Ge145": "H147 1.52, H148 1.52, H149 1.54, H146 1.87, Ge12 2.90", "H146": "Ge11 1.66, Ge145 1.87"}, "loewdin_charges_e": {"Ge11": 0.1, "Ge12": -0.17, "Ge145": 0.47, "H146": -0.04, "mean of all atoms": 0.04}, "gap_eV": {"r²SCAN+rVV10": 0.63, "HSE06-D3(BJ)": 1.01}, "dipole_e_Å": 0.0}, {"state": "the path's end", "is": "a minimum", "energy_eV": -1.77, "lengths_Å": {"Ge145–Ge12": 2.41, "H146–Ge11": 1.54, "Ge145–H146": 4.19}, "stiff_vibrations_per_cm": [2064, 2111, 2137, 2148], "bonded_neighbours_Å": {"Ge11": "H146 1.54, Si27 2.40, Si23 2.40, Ge12 2.49", "Ge12": "Si28 2.40, Si24 2.40, Ge145 2.41, Ge11 2.49", "Ge145": "H147 1.52, H149 1.52, H148 1.53, Ge12 2.41", "H146": "Ge11 1.54"}, "loewdin_charges_e": {"Ge11": 0.06, "Ge12": -0.02, "Ge145": 0.3, "H146": -0.01, "mean of all atoms": 0.04}, "gap_eV": {"r²SCAN+rVV10": 0.64, "HSE06-D3(BJ)": 1.02}, "dipole_e_Å": -0.2}]}, "structures": {"about": "Positions in Å of the reacting groups and the atoms that hold them, with the vacuum along +z. The slab is periodic in its plane, so two bonded atoms may be printed a cell apart. The minima and saddles are r²SCAN+rVV10's.", "the path's start": "Ge11 8.56 7.69 14.73; Ge12 11.01 7.69 15.44; Si23 7.79 5.63 13.77; Si24 11.43 5.87 13.81; Si27 7.79 9.74 13.77; Si28 11.44 9.50 13.81; Ge145 7.93 7.68 17.88; H146 7.54 7.70 16.34; H147 8.72 6.40 18.11; H148 8.74 8.94 18.13; H149 6.58 7.68 18.57", "the saddle": "Ge11 8.42 7.69 14.79; Ge12 10.90 7.69 15.24; Si23 7.78 5.62 13.77; Si24 11.44 5.82 13.79; Si27 7.78 9.75 13.77; Si28 11.44 9.56 13.79; Ge145 9.45 7.68 17.76; H146 8.15 7.69 16.43; H147 10.15 6.36 18.05; H148 10.21 8.95 18.09; H149 8.15 7.70 18.58", "the path's end": "Ge11 8.30 7.69 15.02; Ge12 10.79 7.69 15.07; Si23 7.80 5.68 13.80; Si24 11.43 5.79 13.74; Si27 7.80 9.69 13.80; Si28 11.43 9.59 13.74; Ge145 11.91 7.69 17.21; H146 7.79 7.69 16.47; H147 11.46 6.50 18.04; H148 13.42 7.59 16.96; H149 11.61 8.99 17.95"}, "run_times": ["relaxations with the learned potential PET-MAD and D3(BJ) (144 atoms): 112 s on 8 vCPUs (AMD EPYC).", "r²SCAN+rVV10 relaxation in our DFT code, with the learned potential PET-MAD choosing the steps, 5 runs (144 to 149 atoms): 55 to 262 s each on 16 vCPUs (AMD EPYC).", "r²SCAN+rVV10 single point in our DFT code, with a search for lower electronic states, 8 runs (144 to 149 atoms): 121 to 225 s each on 16 vCPUs (AMD EPYC).", "search for the step's paths with the learned potential PET-MAD and D3(BJ), 2 runs (149 to 163 atoms): 1,179 to 8,652 s each on 16 vCPUs (AMD EPYC).", "r²SCAN+rVV10 relaxation of a molecule in our DFT code, with the learned potential PET-MAD choosing the steps (5 atoms): 18 s on 8 vCPUs (AMD EPYC).", "r²SCAN+rVV10 single point of a molecule in our DFT code, with a search for lower electronic states (5 atoms): 19 s on 8 vCPUs (AMD EPYC).", "r²SCAN+rVV10 search for saddles and their ends in our DFT code, with the learned potential PET-MAD choosing the steps (149 atoms): 763 s on 16 vCPUs (AMD EPYC).", "rev-vdW-DF2 single point of a molecule in our DFT code, with a search for lower electronic states (5 atoms): 11 s on 8 vCPUs (AMD EPYC).", "RPBE single point of a molecule in our DFT code, with a search for lower electronic states (5 atoms): 6 s on 8 vCPUs (AMD EPYC).", "HSE06-D3(BJ) single point of a molecule in our DFT code, with a search for lower electronic states (5 atoms): 16 s on 8 vCPUs (AMD EPYC).", "rev-vdW-DF2 single point in our DFT code, with a search for lower electronic states (144 atoms): 125 s on 16 vCPUs (Intel Xeon).", "RPBE single point in our DFT code, with a search for lower electronic states (144 atoms): 60 s on 16 vCPUs (AMD EPYC).", "HSE06-D3(BJ) single point in our DFT code, with a search for lower electronic states (144 atoms): 20 s on one H200.", "rev-vdW-DF2 single points on 3 structures in our DFT code, with a search for lower electronic states (149 atoms): 296 s on 16 vCPUs (AMD EPYC).", "RPBE single points on 3 structures in our DFT code, with a search for lower electronic states (149 atoms): 185 s on 16 vCPUs (AMD EPYC).", "HSE06-D3(BJ) single points on 3 structures in our DFT code, with a search for lower electronic states (149 atoms): 60 s on one H200.", "r²SCAN+rVV10 force constants by finite differences in our DFT code, 4 runs (144 to 149 atoms): 320 to 956 s each on 16 vCPUs (AMD EPYC).", "r²SCAN+rVV10 force constants by finite differences in our DFT code (5 atoms): 53 s on 8 vCPUs (AMD EPYC)."]}